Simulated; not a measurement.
{"material": "amorphous Sn₃₈Zn₃₃Ga₂₉ oxide", "family": "amorphous oxide semiconductors", "design": {"base": "Zn", "second": "Ga", "second_percent": 29, "third": "Sn", "third_percent": 38, "fourth": null, "fourth_percent": 0}, "nominal_atomic_percent": {"Ga": 11.49, "O": 60.4, "Sn": 15.05, "Zn": 13.07}, "method": "One cell of this glass, which learned potentials quenched from the melt and DFT then relaxed. One cell's values scatter about the glass's. Springs kept the hot anions from pairing. So fast a quench leaves more disorder than a real glass has, and the composition may really crystallise or unmix. VASP then calculated the cells in r²SCAN+rVV10 at one k-point, without spin. A cell counts as relaxed if no force is over 0.15 eV/Å. A learned potential proposes how the ions follow a strain or a field, and directions in which it slides are pinned. That can leave one cell's modulus a fifth too high. The moduli are Voigt's averages, an upper bound. Neighbours are counted within 1.32 times the cation's usual distance to its three nearest anions, and their means are over the cations. The mean bond length averages each kind of bond's median. The formation energy is from the elements' crystals and molecules, whose runs had their own cutoff and k-meshes, with no correction. The electrons' responses are plain r²SCAN's. ε∞ is from our DFT code, by perturbation theory on a 3×3×3 mesh, with the cells as VASP had relaxed them. The ions' part of κ is VASP's, with Born charges from a finite field at one k-point. The spectrum is VASP's, of independent electrons on a 3×3×3 mesh, with the empty bands raised by HSE06's shift. Tauc's line is fitted where α is 30,000 to 200,000 per cm, and no gap is given where it ends well below the cells' lowest transitions. The index is at 633 nm, from our DFT code's ε∞, with that spectrum's dispersion.", "check_against_measurements": {"summary": "Against measurements on dense films and bulk glasses of oxides and oxynitrides, this method's mean error, and its root-mean-square error in a change, were: density 1% low and 5% (45 cases); Young's modulus 18% low and 21% (29 cases); index 1% high and 3% (34 cases); dielectric constant κ 3% low and 37% (76 cases); Tauc gap 13% low and 23% (31 cases, and 1 with no value). Over amorphous materials of all sorts, they were 1% high and 2% for 50 bond lengths, and 1% high and 13% for 53 coordination numbers. No formation energy or thermal conductivity was compared. Those cases had ε∞ from VASP's finite field at one k-point, so the index and κ with our DFT code's ε∞ haven't been compared with measurements.", "properties": {"density": {"bar": "met", "least_change_taken_as_resolved": "12%"}, "Young's modulus": {"bar": "missed, with an error in a change of 21% (23% among films), against a bar of 11% and 64% for predicting no change", "least_change_taken_as_resolved": "26%"}, "refractive index": {"bar": "missed, with an error in a change of 4.1% among films, against a bar of 3.5% and 19% for predicting no change", "least_change_taken_as_resolved": "7%"}, "dielectric constant κ": {"bar": "missed, with an error in a change of 37% (45% among films), against a bar of 15% and 90% for predicting no change", "least_change_taken_as_resolved": "57%"}, "mean bond length": {"bar": "missed, with an error in a change of 2.7% among films, against a bar of 2% and 22% for predicting no change", "least_change_taken_as_resolved": "4%"}, "mean coordination number": {"bar": "missed, with an error in a change of 13% (15% among films), against a bar of 10% and 69% for predicting no change", "least_change_taken_as_resolved": "17%"}}}, "atoms_in_the_cell": {"Ga": 10, "O": 58, "Sn": 15, "Zn": 13}, "density_g_per_cm3": 6.136, "youngs_modulus_gpa": 122.334, "mean_coordination": 5.079, "mean_bond_length_angstrom": 2.005, "formation_energy_ev_per_atom": -1.772, "static_dielectric_constant": 16.591, "refractive_index": 2.09, "bulk_modulus_gpa": 127.384, "shear_modulus_gpa": 45.649, "electronic_dielectric_constant": 4.172, "hse06_gap_between_levels_at_gamma_ev": 2.488, "failures": [], "structure_from_the_learned_potential": {"cubic_cell_side_angstrom": 10.498, "positions_angstrom": {"Ga": [[0.193, 8.75, 6.797], [8.346, 0.941, 5.013], [2.454, 1.057, 7.255], [7.882, 6.6, 3.499], [9.624, 4.751, 2.511], [7.052, 2.148, 10.163], [4.924, 6.779, 9.209], [3.126, 5.459, 5.323], [4.614, 3.362, 6.686], [0.395, 9.865, 3.798]], "O": [[2.226, 9.9, 3.998], [3.6, 4.999, 1.733], [1.405, 7.362, 0.132], [9.062, 2.371, 6.131], [8.479, 7.188, 1.764], [5.588, 1.14, 0.244], [4.863, 8.156, 5.53], [1.986, 4.316, 4.507], [9.486, 10.231, 6.61], [8.168, 9.144, 10.433], [7.163, 1.981, 3.961], [5.941, 2.265, 7.411], [10.482, 8.454, 4.943], [6.647, 4.39, 5.94], [9.075, 7.707, 7.381], [2.411, 1.904, 2.562], [7.563, 4.837, 3.126], [7.147, 9.81, 2.66], [2.199, 7.011, 5.198], [8.296, 1.884, 8.813], [3.424, 0.835, 8.912], [6.25, 9.85, 8.426], [2.673, 3.239, 0.008], [0.155, 1.276, 0.765], [1.468, 1.596, 5.514], [8.395, 4.8, 8.352], [1.084, 7.359, 7.806], [6.344, 6.692, 0.047], [9.782, 6.086, 3.822], [0.08, 9.443, 9.652], [9.613, 0.598, 3.735], [10.115, 3.259, 3.476], [4.65, 0.123, 3.208], [7.044, 10.186, 5.489], [6.365, 3.847, 10.004], [1.819, 9.674, 7.277], [2.975, 2.9, 7.249], [2.829, 7.535, 2.597], [0.809, 4.927, 9.393], [0.277, 8.637, 2.338], [5.461, 2.954, 2.187], [3.876, 8.334, 8.908], [4.5, 2.804, 4.871], [1.018, 1.675, 8.549], [7.48, 7.123, 5.195], [2.626, 9.999, 0.368], [6.113, 7.386, 2.914], [4.834, 5.468, 4.327], [0.966, 5.352, 2.022], [3.859, 0.357, 6.057], [4.997, 8.966, 0.845], [9.188, 6.697, 9.796], [0.301, 4.514, 6.828], [7.983, 1.509, 1.145], [3.771, 5.489, 9.638], [6.257, 6.891, 7.938], [4.217, 5.253, 6.801], [9.014, 4.212, 0.889]], "Sn": [[0.416, 3.287, 5.29], [2.135, 5.467, 0.315], [1.059, 7.039, 3.5], [1.918, 8.694, 9.179], [6.826, 8.346, 1.291], [9.968, 8.063, 0.569], [5.797, 6.428, 6.038], [7.796, 5.287, 10.321], [4.735, 10.087, 9.717], [6.094, 3.758, 3.941], [1.965, 1.39, 10.491], [7.675, 3.267, 7.328], [10.122, 5.985, 8.089], [6.258, 1.077, 2.288], [3.222, 1.227, 4.264]], "Zn": [[3.052, 8.842, 5.668], [9.87, 1.108, 7.812], [5.689, 0.272, 6.803], [4.606, 3.775, 0.515], [9.611, 1.882, 2.24], [3.275, 9.347, 2.14], [7.59, 8.371, 8.549], [5.845, 9.139, 4.137], [9.216, 0.359, 10.386], [4.424, 6.492, 2.673], [1.719, 3.648, 8.39], [8.295, 8.712, 5.841], [2.36, 3.78, 2.653]]}}, "structure_relaxed_by_dft": {"cubic_cell_side_angstrom": 10.482, "positions_angstrom": {"Ga": [[0.19, 8.734, 6.767], [8.35, 0.926, 5.02], [2.448, 1.061, 7.241], [7.882, 6.586, 3.505], [9.608, 4.745, 2.505], [7.018, 2.131, 10.126], [4.915, 6.768, 9.197], [3.126, 5.453, 5.337], [4.607, 3.351, 6.691], [0.401, 9.86, 3.772]], "O": [[2.237, 9.881, 3.981], [3.599, 4.99, 1.728], [1.401, 7.352, 0.122], [9.058, 2.383, 6.119], [8.477, 7.173, 1.768], [5.554, 1.136, 0.256], [4.866, 8.147, 5.549], [1.98, 4.322, 4.499], [9.47, 10.239, 6.554], [8.148, 9.132, 10.425], [7.154, 1.977, 3.964], [5.939, 2.259, 7.412], [10.463, 8.439, 4.916], [6.658, 4.385, 5.925], [9.07, 7.712, 7.377], [2.429, 1.899, 2.541], [7.546, 4.825, 3.106], [7.142, 9.792, 2.657], [2.204, 7.011, 5.198], [8.288, 1.869, 8.789], [3.422, 0.847, 8.896], [6.246, 9.846, 8.431], [2.657, 3.24, 0.009], [0.156, 1.253, 0.775], [1.463, 1.588, 5.49], [8.382, 4.798, 8.345], [1.095, 7.337, 7.782], [6.328, 6.675, 0.062], [9.769, 6.068, 3.838], [0.073, 9.428, 9.614], [9.59, 0.599, 3.709], [10.107, 3.252, 3.468], [4.652, 0.123, 3.206], [7.02, 10.168, 5.481], [6.346, 3.843, 9.976], [1.815, 9.663, 7.257], [2.949, 2.91, 7.226], [2.818, 7.511, 2.588], [0.791, 4.922, 9.394], [0.288, 8.624, 2.323], [5.449, 2.952, 2.185], [3.871, 8.325, 8.878], [4.492, 2.801, 4.867], [1.013, 1.672, 8.539], [7.483, 7.092, 5.207], [2.623, 9.981, 0.36], [6.106, 7.377, 2.928], [4.831, 5.458, 4.333], [0.954, 5.358, 2.02], [3.856, 0.363, 6.048], [4.983, 8.934, 0.842], [9.171, 6.687, 9.787], [0.294, 4.515, 6.817], [7.959, 1.506, 1.132], [3.747, 5.482, 9.613], [6.266, 6.879, 7.938], [4.226, 5.244, 6.821], [9.004, 4.183, 0.879]], "Sn": [[0.416, 3.286, 5.28], [2.127, 5.459, 0.321], [1.056, 7.026, 3.505], [1.912, 8.671, 9.152], [6.815, 8.327, 1.3], [9.953, 8.057, 0.564], [5.798, 6.416, 6.041], [7.782, 5.272, 10.312], [4.717, 10.07, 9.708], [6.087, 3.748, 3.934], [1.954, 1.39, 10.473], [7.672, 3.27, 7.314], [10.107, 5.979, 8.083], [6.256, 1.078, 2.29], [3.224, 1.227, 4.251]], "Zn": [[3.056, 8.832, 5.677], [9.86, 1.119, 7.779], [5.679, 0.264, 6.797], [4.592, 3.76, 0.503], [9.575, 1.891, 2.222], [3.26, 9.325, 2.137], [7.581, 8.36, 8.553], [5.823, 9.127, 4.134], [9.195, 0.364, 10.358], [4.422, 6.478, 2.67], [1.703, 3.655, 8.378], [8.272, 8.7, 5.829], [2.368, 3.776, 2.658]]}}, "run_times": ["r²SCAN response to a field in our DFT code, 4 runs (96 to 101 atoms): 27 to 30 s each on one H100."]}